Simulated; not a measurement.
{"formula": "SnGe4O9", "space_group": "C2", "property": "a calculation that gave no result", "of": {"calculation": "a switching path"}, "method": {"name": "a switching path, for the crystal as relaxed in r²SCAN", "program": "The DFT code for the ground state"}, "notes": ["The remaining notes are on the crystal's structure and ground state.", "The gap in r²SCAN is typically 20 to 30% too narrow, by our tests."], "structure": {"cell": {"a": 7.385, "b": 11.504, "c": 4.645, "beta": 114.76}, "sites": [["Sn", "2a", 0, 0, 0], ["Ge", "2a", 0, 0.708, 0], ["Ge", "2b", 0, 0.5318, 0.5], ["Ge", "4c", 0.2198, 0.3108, 0.3185], ["O", "2a", 0, 0.2709, 0], ["O", "4c", 0.1059, 0.8385, 0.8445], ["O", "4c", 0.1307, 0.5981, 0.8642], ["O", "4c", 0.1983, 0.4434, 0.4966], ["O", "4c", 0.22, 0.7045, 0.3933]], "relaxed_in": "r²SCAN", "starting_structure": "a calculated one from the Open Quantum Materials Database"}, "ground_state": {"method": "r²SCAN", "program": "dft", "energy_above_hull_meV_per_atom": 73, "magnetic_order": "none"}, "notes_on_the_results": {"notes": ["The polarisation would be the change from a reference, a non-polar structure halfway to the reversed crystal, and each one that DFT was given couldn't be relaxed, or changed too far as it relaxed. The search found only far references, which take a large shear, or a shift of over 1.2 Å for some atom or 0.56 Å as a root mean square. A real crystal may well not switch by so long a route. Of three far references that were found, DFT was given only the one that a learned potential, PET-OMat, chose after relaxing each itself. No value here is the potential's."]}, "run_times": {"this_calculation": ["The learned potential PET-OMat, screening of polarisation-switching paths (14 atoms, 3 paths): 28 s on 4 vCPUs (AMD EPYC).", "r²SCAN relaxation, 2 runs (14 atoms): 20 s (60 k-points, 2 steps) and 2.6 min (54 k-points, 20 steps) on 4 vCPUs.", "r²SCAN relaxation (14 atoms, 240 k-points, 2 steps): 16 s on 16 vCPUs (AMD EPYC).", "Together these used 18 vCPU-minutes."]}}